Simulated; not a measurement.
{"formula": "C25H27N3O4", "space_group": "P1", "property": "band gap under pressure", "method": {"name": "r²SCAN+rVV10, from cells of slightly less and more volume with the shape and atoms relaxed, at 0 K", "program": "dft", "known_error": "In our tests of r²SCAN on nine mostly stiff crystals without moments, the gap's dE/d ln V was on average 1.0 eV from the measured one and its dE/dP 7 meV per GPa, though a soft crystal's error per GPa can be many times that."}, "notes": ["Its molecules, chains or layers are only weakly bound to one another, so the modulus, and any slope per GPa, is rough.", "The remaining notes are on the crystal's structure and ground state.", "In a crystal of molecules, the gap in r²SCAN+rVV10 was typically 35 to 45% narrower than by G₀W₀ in our tests."], "caution": "Some of these results are doubtful; see the notes after them.", "structure": {"cell": {"a": 5.416, "b": 9.976, "c": 10.288, "alpha": 97.84, "beta": 100.97, "gamma": 89.32}, "sites": [["C", "1a", 0, 0, 0], ["C", "1a", -0.0058, 0.2642, 0.7664], ["C", "1a", 0.0046, 0.0361, 0.1502], ["C", "1a", 0.0135, 0.5194, 0.1194], ["C", "1a", 0.066, 0.1534, 0.8315], ["C", "1a", 0.0838, 0.6793, 0.973], ["C", "1a", 0.1318, 0.219, 0.3443], ["C", "1a", 0.1497, 0.5625, 0.0304], ["C", "1a", 0.1338, 0.9291, 0.4997], ["C", "1a", 0.174, 0.1522, 0.222], ["C", "1a", 0.18, 0.6777, 0.511], ["C", "1a", 0.2902, 0.3235, 0.4152], ["C", "1a", 0.3053, 0.8076, 0.4936], ["C", "1a", 0.3778, 0.1942, 0.1724], ["C", "1a", 0.4061, 0.7908, 0.3643], ["C", "1a", 0.4944, 0.364, 0.3648], ["C", "1a", 0.5364, 0.2989, 0.2429], ["C", "1a", 0.529, 0.8508, 0.7251], ["C", "1a", 0.6554, 0.2926, 0.8882], ["C", "1a", 0.745, 0.7123, 0.0945], ["C", "1a", 0.7859, 0.3348, 0.797], ["C", "1a", 0.8061, 0.8831, 0.9441], ["C", "1a", 0.81, 0.5946, 0.1507], ["C", "1a", 0.8803, 0.7554, 0.0051], ["C", "1a", 0.9293, 0.1185, 0.9247], ["H", "1a", -0.016, 0.9166, 0.4111], ["H", "1a", 0.0608, 0.9455, 0.1971], ["H", "1a", 0.0287, 0.6492, 0.4253], ["H", "1a", 0.0669, 0.4283, 0.1638], ["H", "1a", 0.0469, 0.9394, 0.5875], ["H", "1a", 0.0958, 0.2972, 0.6951], ["H", "1a", 0.1019, 0.6879, 0.6017], ["H", "1a", 0.1837, 0.9641, 0.9816], ["H", "1a", 0.1915, 0.7109, 0.9032], ["H", "1a", 0.2259, 0.0931, 0.8118], ["H", "1a", 0.2512, 0.3751, 0.5089], ["H", "1a", 0.2395, 0.0215, 0.4993], ["H", "1a", 0.3103, 0.5057, 0.0061], ["H", "1a", 0.2539, 0.7609, 0.2794], ["H", "1a", 0.3171, 0.597, 0.5153], ["H", "1a", 0.4184, 0.1462, 0.0779], ["H", "1a", 0.492, 0.8854, 0.351], ["H", "1a", 0.4916, 0.347, 0.9116], ["H", "1a", 0.548, 0.7122, 0.3666], ["H", "1a", 0.6187, 0.4453, 0.4204], ["H", "1a", 0.5851, 0.7703, 0.1189], ["H", "1a", 0.626, 0.9167, 0.969], ["H", "1a", 0.6945, 0.3277, 0.2016], ["H", "1a", 0.6996, 0.5616, 0.2183], ["H", "1a", 0.8127, 0.0574, 0.1654], ["H", "1a", 0.9136, 0.843, 0.7535], ["H", "1a", 0.9717, 0.1891, 0.3836], ["O", "1a", 0.3366, 0.8619, 0.7723], ["O", "1a", 0.516, 0.5124, 0.7643], ["O", "1a", 0.5382, 0.8329, 0.5949], ["O", "1a", 0.8311, 0.4942, 0.6609], ["N", "1a", 0.7054, 0.4558, 0.7364], ["N", "1a", 0.7254, 0.1864, 0.9504], ["N", "1a", 0.7645, 0.8599, 0.7995]], "relaxed_in": "r²SCAN+rVV10", "starting_structure": "a measured one from the Crystallography Open Database"}, "values": {"gap_slope_with_pressure_meV_per_GPa": -90.8, "gap_slope_with_log_volume_eV": 0.99, "least_direct_gap_slope_with_log_volume_eV": 0.99, "hydrostatic_bulk_modulus_GPa": 10.9}, "ground_state": {"method": "r²SCAN+rVV10", "program": "dft", "energy_above_hull_meV_per_atom": 216, "band_gap_eV": 2.33, "magnetic_order": "none"}, "notes_on_the_results": {"notes": ["With 2% less and more volume (steps of 0.02 in ln V), and the shape and atoms relaxed, the pressure changes by +0.24 and −0.20 GPa, which is a bulk modulus of 10.9 GPa. Each 1% of volume changes a by 0.37%, b by 0.36% and c by 0.27%, and the angles too.", "The r²SCAN+rVV10 gap changes by −19 meV when squeezed and by +20 meV when stretched, so dE/d ln V is 0.99 eV and dE/dP is −90.8 meV per GPa.", "The gap stays direct, so the least direct gap has nearly the same slope.", "A slope of under 1 eV in the volume is within the method's error, so even its sign is unsure."]}, "run_times": {"this_property": ["r²SCAN+rVV10 relaxation in a fixed cell, 11 runs (59 atoms, 72 k-points): from 71 s (1 step) to 5.1 min (10 steps) on 16 vCPUs (Intel Xeon), summing to 32 min.", "r²SCAN+rVV10 single point with band energies, 3 runs (59 atoms, 20 k-points, bands at 49 k-points): 27 to 66 s each on 16 vCPUs, summing to 2.3 min.", "Together these used 9.1 vCPU-hours."]}}